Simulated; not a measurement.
{"formula": "V2WCr2", "space_group": "Cmcm", "property": "Bader charges", "method": {"name": "r²SCAN, with Bader's analysis of the density", "program": "our DFT code", "known_error": "In our tests on over 100 crystals, our DFT code's and VASP's mean charges of an element differed by 0.01 e in the median, and by about 0.3 e at most, in perchlorates, where our DFT code's match a calculation with all the electrons."}, "notes": ["Sites are numbered by element in the order of the structure's list, and are given only where an element's atoms differ by 0.05 e or more.", "A Bader charge is not an oxidation state: in a salt it's usually smaller, and in an alloy it also counts how the atoms share the space.", "Our own script averages the atoms' charges, and gives any maximum of the density on a bond between two like atoms of a non-metal or metalloid to those atoms.", "Electrons between the atoms, as in an electride, count as an atom's unless the density has a maximum there.", "The values leave out spin–orbit coupling.", "The remaining notes are on the crystal's structure and ground state.", "r²SCAN puts the magnetic metals Cr, Fe and Co too low in energy beside many of their compounds, so one that has been made can seem unstable, most of all where that element is among its competing phases.", "r²SCAN can give a metal moments that are too large, or that the real one lacks, and can choose the wrong order."], "values": {"mean_charges_e": {"V": 0.54, "W": -0.75, "Cr": -0.16}, "charges_of_unlike_sites_e": {"V1": 0.58, "V2": 0.51, "Cr1": -0.24, "Cr2": -0.09}, "mean_basin_volumes_Å3": {"V": 11.1, "W": 18.3, "Cr": 12.6}}, "structure": {"cell": {"a": 2.968, "b": 20.989, "c": 4.218}, "sites": [["V", "4c", 0, 0.0488, 0.25], ["V", "4c", 0, 0.2474, 0.25], ["W", "4c", 0, 0.8519, 0.25], ["Cr", "4c", 0, 0.4518, 0.25], ["Cr", "4c", 0, 0.6489, 0.25]], "relaxed_in": "r²SCAN", "starting_structure": "a calculated one from the Alexandria database"}, "ground_state": {"method": "r²SCAN", "program": "our DFT code", "energy_above_hull_meV_per_atom": 67, "magnetic_order": "ferrimagnetic"}, "run_times": {"this_property": ["Our DFT code, r²SCAN single point with Bader charges (10 atoms, 720 k-points, spin-polarised): 62 s on 16 vCPUs (AMD EPYC)."]}}